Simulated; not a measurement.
{"formula": "NaCaFeH6", "space_group": "F-43m", "property": "refractive index and optical absorption", "method": {"name": "r²SCAN by independent particles, moved to HSE06's gap, without excitons, local fields, phonons or spin–orbit coupling", "program": "dft", "known_error": "We have no test on magnets, and in our tests on 54 other crystals with direct gaps over 1.2 eV, it missed the refractive index measured below the gap by 3% on average."}, "notes": ["HSE06 can open a false gap in a magnetic chalcogenide, pnictide or intermetallic compound of V, Cr, Fe, Co or Ni that is really a metal, or make a real gap far too wide: in one of our tests three times the measured one.", "The onsets share the error of HSE06's gap. In our tests on 44 magnetic insulators of 3d metals, HSE06 missed the measured gap, mostly an edge of absorption, by 0.7 eV on average, and was usually too wide.", "The remaining notes are on the crystal's structure and ground state.", "r²SCAN can choose the wrong magnetic order, or give one to a crystal that really has none.", "r²SCAN puts the magnetic metals Cr, Fe and Co too low in energy beside many of their compounds, so this crystal's energy above the hull may be too high."], "caution": "Some of these results are doubtful; see the notes after them.", "structure": {"cell": {"a": 7.029}, "sites": [["Na", "4a", 0, 0, 0], ["Ca", "4b", 0.5, 0.5, 0.5], ["Fe", "4c", 0.25, 0.25, 0.25], ["H", "24g", 0.0251, 0.25, 0.25]], "relaxed_in": "r²SCAN", "starting_structure": "a calculated one, made by putting other elements into a structure from the Materials Project or the Crystallography Open Database and relaxing it with the learned potential PET-OMat"}, "values": {"refractive_index_at_long_wavelengths": 1.83, "electronic_permittivity": 3.36, "refractive_index_at_589_nm": 1.87, "abbe_number": 33, "onset_of_direct_absorption_at_1_per_μm_eV": 4.29, "onset_above_band_gap_eV": 1.0, "onset_of_direct_absorption_at_10_per_μm_eV": 5.41, "direct_absorption_at_589_nm_per_μm": 0, "efficiency_of_an_ideal_solar_cell_0.5_μm_thick_by_direct_absorption_percent": 0.7}, "ground_state": {"method": "r²SCAN", "program": "dft", "energy_above_hull_meV_per_atom": 45, "magnetic_order": "antiferromagnetic"}, "notes_on_the_results": {"notes": ["Every transition is moved up by 2.29 eV, which makes the least direct gap 3.29 eV, as in HSE06. That is also its band gap.", "The transition across r²SCAN's least direct gap is forbidden or nearly so: its Kane energy 2|p|²/m is under 0.01 eV. The first transition at that point whose mean Kane energy is 1 eV or more lies 2.43 eV higher.", "Direct absorption that is under 1 per μm, but can still matter in a thick piece, begins at the least direct gap of 3.29 eV.", "Some polarisation reaches 1 per μm at 4.28 eV, and at 4.74 eV all of them do, a spread of 0.46 eV. In between, the strongest absorption falls back to 0.92 per μm, at 4.53 eV.", "Up to 10 eV, the mean ε₂, smoothed by 0.1 eV, has peaks of 1.4 at 5.6 eV, 6.8 at 7.8 eV and 5.0 at 9.7 eV.", "The shift exceeds the gap that it corrects, so the strength of the absorption near the edge is uncertain. Where that absorption is strong, the index is uncertain too, even at long wavelengths. In a magnet one shift for all transitions is crude, and those within an ion's own shell, which colour many such crystals, are missing. Its magnetic order, with its orbitals, has less symmetry than the given structure, and so adds to any difference between polarisations. Domains, or warmth, would average that part out.", "The order of its spins splits polarisations that the given structure makes alike, so the spread of the onsets is unsure, and the birefringence may owe something to that order.", "The remaining notes are on the crystal's structure and ground state.", "In its magnetic order, a distortion strains the crystal by up to 2.3% and shifts atoms by up to 0.04 Å, which is averaged out in the structure that is given.", "Without a U, the gap in r²SCAN of a compound with moments on an open d shell can be several times too narrow."]}, "run_times": {"this_property": ["HSE06 single point with band energies (18 atoms, 75 k-points, bands at 6 k-points, spin-polarised): 61 s on 16 vCPUs (Intel Xeon).", "r²SCAN single point with independent-particle optics (18 atoms, 216 k-points, 105 bands, k·p interpolation between the k-points, spin-polarised): 2.6 min on 4 vCPUs (Intel Xeon).", "r²SCAN single point with independent-particle optics (18 atoms, 216 k-points, 1 k-point for the optics, 43 empty bands, spin-polarised): 86 s on 4 vCPUs (Intel Xeon).", "Together these used 32 vCPU-minutes."]}}